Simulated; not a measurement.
{"formula": "Cu2RhO2(SeO4)", "space_group": "C2/c", "property": "magnetic ground state among collinear orders", "method": {"name": "r²SCAN+U (U = 3 eV on Cu)", "program": "dft", "known_error": "It can choose the wrong order, or give one to a crystal that really has none, and on three antiferromagnets of divalent Cu in our tests, r²SCAN with a U made the strongest coupling 1.3 to 1.9 times the measured one. Its competing phases and elements may have used any of our builds. Put on one zero, their energies agreed within 0.13 meV per atom in nine of ten, but about one magnetic run in fifty ended in another state."}, "notes": ["The moments are spins alone, and a site's is that within a sphere whose radius is about 0.4 of its atom's shortest bond.", "A label such as O1 counts that element's sites, in the structure's order."], "caution": "Some of these results are doubtful; see the notes after them.", "values": {"magnetic_order": "ferromagnetic", "kind_of_order_is_decided_in_this_method": false, "net_moment_μB_per_formula_unit": 1.0, "magnetisation_T": 0.1, "site_moments_μB": {"Cu": 0.34, "Rh": 0.07, "O1": 0.04, "O2": 0.04, "O3": 0.03}, "spin_polarisation_at_fermi_level_percent": -100, "whole_band_gap_of_the_insulating_spin_eV": 0.69, "list_of_orders": [{"order": "parallel spins", "energy_meV_per_magnetic_atom": 0}, {"order": "spins opposed in all of the Cu–Cu pairs at 3.18 Å, all at 3.45 Å and none at 3.81 Å", "energy_meV_per_magnetic_atom": 3.4}, {"order": "spins opposed in none of the Cu–Cu pairs at 3.18 Å, all at 3.45 Å and none at 3.81 Å", "energy_meV_per_magnetic_atom": 6.3}, {"order": "spins opposed in all of the Cu–Cu pairs at 3.18 Å, none at 3.45 Å and none at 3.81 Å", "energy_meV_per_magnetic_atom": 7.2}]}, "structure": {"cell": {"a": 9.69, "b": 8.889, "c": 5.19, "beta": 96.23}, "sites": [["Cu", "8f", 0.1978, 0.1035, 0.2946], ["Rh", "4e", 0, 0.4124, 0.25], ["Se", "4e", 0, 0.7822, 0.25], ["O", "8f", 0.1, 0.253, 0.0811], ["O", "8f", 0.1054, 0.4211, 0.5993], ["O", "8f", 0.1226, 0.101, 0.6506]], "relaxed_in": "r²SCAN+U (U = 3 eV on Cu)", "starting_structure": "a calculated one from the Alexandria database"}, "ground_state": {"method": "r²SCAN+U", "program": "dft", "energy_above_hull_meV_per_atom": 151}, "notes_on_the_results": {"notes": ["By their coarse meshes of k-points, the list's energies can be several meV off.", "The polarisation is averaged over about 0.1 eV, and is negative since it favours the minority spin.", "The magnetic order is undecided, since the lowest states are too close to rank with confidence. One of them has opposed spins and no net moment, and the values are for another.", "This is the lowest state found from ten collinear starts. The list's distances and energies, per Cu, are from rougher runs with fewer k-points, on the structure relaxed from parallel spins. With the two compared states relaxed and with the full k-points, the best other state lies 3.4 meV per Cu higher. The list leaves out further states, from +10.7 up.", "The electrons with a U may settle in several states, and this is the lowest that a search found in this cell.", "It is a half-metal, with its gap in the majority spin.", "The crystal comes out as a metal with its U, which suits insulators: a U favours moments, and an order of charges or orbitals that would open a gap can be missed."]}}